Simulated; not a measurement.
{"material": "amorphous SiO₂/largely crystalline HfO₂ with an oxide layer of 50% Ce and 50% Ti", "family": "dipole layers between amorphous silica and largely crystalline hafnia", "design": {"dopant": "Ti", "codopant": "Ce", "share": 50}, "added_cations_1e14_per_cm2": {"Ce": 3.63, "Ti": 3.63}, "method": "Learned potentials made this structure. NEP89 quenched the two films, and PET-MAD relaxed them, and then, with every mass set to 25 u, melted the middle of the stack at 5000 K, held it at 3200 K for 4.5 ps, cooled it to 1400 K in 9 ps and then to 100 K, and relaxed it. r²SCAN at 500 eV (PAW, Γ point, dipole correction) then relaxed it for up to 12 steps, towards 0.12 eV/Å. Atoms tagged 0 stayed where the potentials put them, and those tagged 2 moved as one body. The undoped stacks' and crystalline oxides' values were calculated beforehand in the DFT code, with the same PAW files. A threshold shift is the vacuum step of a blank, which is the same stack with a layer of HfO₂, less this stack's.", "check_against_measurements": "This method missed its check: for six elements, differences between mean shifts were 0.32 V off, where 0.25 was allowed and predicting no change gives 0.44. That supports a large change's direction, and not its size. The other quantities are unchecked. No measured shift was compared for Ce. Measured with Ti alone, in other stacks: about +0.25 V for 1 nm of its oxide (Maeng et al., Applied Physics Letters 96, 082905, 2010).", "limits": "There is no silicon channel, gate metal or fixed charge, and the layer was put at the interface by hand. The potentials have no explicit long-range electrostatics. PET-MAD's energies favour large dipoles more than r²SCAN's do, so it probably exaggerates differences between layers. The slab's free faces can set its gap. The melt's height is fixed by an assumed volume for each oxide, which the added thickness mostly repeats.", "note": "This is one small glass. Its step scatters from glass to glass by 0.6 to 1.2 V, depending on the layer, so only the mean of many is a prediction. A state's shares are as the DFT code divides it among the atoms, and another division would give other shares.", "zero_of_the_shifts": "The blank only adds HfO₂ to HfO₂, which should shift nothing, yet its vacuum step lies 0.26 ± 0.05 V from that of the stack with no layer, for an unknown cause. So the zero of these shifts is unsure by about that much, and those from the blank were mostly more negative than the measured ones.", "threshold_shift_of_all_cells_V": {"mean": -0.348, "standard_error": 0.055, "cells": 124, "mean_from_the_stack_with_no_layer": -0.085}, "r2SCAN": {"vacuum_step_hafnia_less_silica_eV": -0.74, "slab_gap_eV": 0.579, "highest_filled_state_shares": {"O": 0.95, "Si": 0.0, "Hf": 0.05, "Ti": 0.0, "Ce": 0.0}, "lowest_empty_state_shares": {"O": 0.03, "Si": 0.0, "Hf": 0.0, "Ti": 0.0, "Ce": 0.97}, "threshold_shift_V": -0.94, "largest_force_left_eV_per_angstrom": 0.119, "dopants": {"Ce": {"effective_coordination_number": 4.84, "oxygen_bond_angstrom": 2.233, "share_of_its_oxygens_on_Si": 0.53, "share_of_its_oxygens_on_Hf": 0.47}, "Ti": {"effective_coordination_number": 4.61, "oxygen_bond_angstrom": 1.878, "share_of_its_oxygens_on_Si": 0.29, "share_of_its_oxygens_on_Hf": 0.47}}, "Si_O_Si_bridges": 38, "oxygens_on_one_Si": 20, "O_O_bonds": 0}, "structure_from_the_learned_potentials": {"cell_angstrom": [10.5, 10.5, 29.0], "elements": "O O Si O O Si O Si Si O O O Si O O O O O O O O O O Si O O O O O Si Si O Si Si O O O O Si O O O O Si Si O Si Si Si O O Si Si O Si O O O Si O O O Si O Si O O Si O O O Si O O Hf O O O Hf O Hf O O O O O O Hf O O Hf O O O O O Hf O Hf O Hf O Hf O Hf Hf O Hf Hf Hf O Hf O O Hf O O Hf O Hf O Hf O O O O O O O O Hf Hf O Hf O O O O Hf O Hf O O O O Ti O O O O O O O Ti O O Ti O O O O O Ti O Ce Ce Ce Ce", "tags": "101110010000011110111100011001100101111000100010100000101101001000011010121221211211122112111121122211222212222121212122112212211112111222211212111111111111111111111111", "positions_angstrom": [[6.562, 6.732, 10.823], [4.267, 9.809, 8.628], [4.018, 2.351, 17.68], [4.808, 0.081, 14.386], [1.59, 4.488, 11.84], [1.011, 0.326, 6.581], [6.202, 9.382, 6.708], [0.953, 1.066, 12.374], [4.406, 6.244, 7.05], [1.91, 1.123, 5.479], [3.037, 5.492, 7.44], [6.726, 3.792, 5.02], [10.164, 8.204, 6.468], [1.107, 6.596, 9.895], [3.139, 5.647, 13.597], [3.279, 1.17, 18.56], [8.365, 3.044, 11.48], [7.624, 4.59, 7.438], [1.087, 2.167, 11.189], [10.199, 0.095, 12.054], [9.322, 8.158, 16.2], [3.662, 3.32, 10.836], [8.337, 10.475, 7.698], [10.288, 6.881, 9.01], [7.386, 8.302, 8.747], [1.731, 3.879, 9.152], [7.97, 8.936, 11.335], [5.408, 3.419, 7.302], [9.9, 5.67, 8.004], [2.052, 3.4, 10.664], [5.677, 1.029, 15.492], [10.489, 1.35, 7.286], [3.357, 1.663, 6.006], [2.279, 7.341, 10.753], [8.288, 2.269, 6.367], [3.776, 8.177, 14.107], [2.317, 8.803, 10.06], [3.647, 6.473, 10.787], [7.676, 7.753, 10.258], [9.252, 4.658, 5.516], [2.946, 2.609, 7.287], [0.332, 9.541, 5.855], [0.652, 1.646, 13.891], [2.288, 4.052, 7.616], [7.985, 3.82, 6.048], [8.599, 2.178, 9.002], [7.55, 2.543, 10.18], [4.647, 9.438, 7.087], [2.767, 10.065, 9.168], [0.233, 6.815, 5.833], [1.908, 10.267, 7.805], [6.268, 4.406, 8.291], [8.918, 1.454, 7.605], [4.84, 5.424, 5.684], [2.513, 7.186, 13.741], [10.433, 8.205, 8.082], [4.567, 6.746, 17.815], [6.603, 3.922, 9.779], [7.622, 9.087, 7.362], [5.581, 3.057, 12.376], [4.16, 0.255, 6.234], [5.475, 5.844, 8.258], [2.13, 4.338, 13.417], [4.175, 7.852, 6.84], [10.364, 5.351, 6.472], [8.543, 8.26, 6.309], [1.026, 4.237, 6.614], [5.023, 9.105, 13.517], [2.217, 10.034, 16.164], [4.233, 2.712, 5.09], [6.427, 1.4, 10.243], [5.255, 3.833, 5.705], [8.851, 3.348, 14.104], [6.707, 0.825, 23.92], [6.486, 2.541, 19.814], [6.71, 4.325, 23.929], [1.456, 0.823, 23.92], [10.458, 0.687, 20.393], [2.751, 9.566, 23.551], [0.685, 2.471, 18.578], [8.733, 5.958, 19.753], [9.477, 2.573, 22.16], [6.844, 6.558, 19.151], [10.499, 4.486, 20.174], [0.123, 4.366, 16.692], [9.148, 7.825, 23.972], [6.755, 6.072, 21.968], [4.584, 5.987, 19.717], [7.189, 4.906, 12.871], [6.752, 9.575, 21.962], [1.465, 4.531, 18.451], [8.083, 3.86, 19.655], [4.788, 7.949, 20.324], [1.541, 6.455, 17.485], [6.756, 2.582, 21.966], [9.333, 1.355, 16.271], [10.412, 6.388, 16.242], [1.504, 6.069, 21.968], [2.754, 2.569, 23.554], [6.708, 7.826, 23.921], [1.397, 0.574, 17.849], [10.111, 10.051, 18.112], [8.003, 9.572, 23.546], [4.224, 9.568, 22.16], [0.09, 0.823, 22.446], [8.004, 2.571, 23.55], [6.827, 7.51, 16.305], [8.004, 6.072, 23.553], [2.752, 6.067, 23.555], [0.089, 7.822, 22.447], [3.897, 7.819, 23.978], [2.62, 1.137, 14.734], [3.902, 4.318, 23.98], [9.424, 6.151, 18.007], [5.338, 7.82, 22.45], [2.325, 9.342, 18.767], [4.226, 6.07, 22.167], [10.347, 2.817, 15.432], [1.456, 7.819, 23.923], [0.093, 4.322, 22.45], [5.394, 4.25, 20.349], [9.056, 9.734, 19.841], [9.148, 0.82, 23.971], [9.475, 9.573, 22.154], [1.806, 7.539, 12.323], [3.896, 0.814, 23.973], [1.506, 2.579, 21.967], [9.031, 6.357, 14.442], [6.383, 8.284, 13.793], [2.765, 5.401, 19.645], [4.104, 9.819, 19.682], [5.343, 4.322, 22.454], [9.528, 7.827, 20.307], [9.699, 2.547, 19.881], [4.253, 1.624, 16.16], [4.229, 2.572, 22.166], [1.502, 9.57, 21.964], [9.152, 4.32, 23.974], [5.338, 0.82, 22.448], [6.382, 2.327, 14.877], [8.607, 10.062, 16.617], [1.459, 4.322, 23.928], [8.096, 1.235, 19.63], [9.476, 6.072, 22.164], [2.966, 0.866, 10.063], [8.516, 10.116, 12.61], [2.416, 0.428, 12.787], [7.676, 9.184, 18.399], [1.54, 1.908, 16.234], [0.702, 4.541, 14.175], [7.38, 0.975, 12.793], [8.595, 9.528, 14.372], [5.545, 2.588, 18.09], [7.148, 2.791, 13.282], [3.096, 3.652, 17.646], [5.318, 0.822, 20.333], [7.904, 7.77, 14.846], [9.101, 6.91, 10.147], [4.88, 9.602, 12.008], [4.891, 9.248, 17.97], [2.928, 3.01, 13.863], [1.543, 7.263, 15.028], [6.294, 7.885, 17.98], [6.692, 0.114, 16.282], [9.262, 4.928, 12.703], [4.611, 1.193, 11.396], [5.241, 5.213, 11.546], [2.964, 8.08, 16.988]]}, "structure_after_r2SCAN": {"cell_angstrom": [10.5, 10.5, 29.0], "elements": "O O Si O O Si O Si Si O O O Si O O O O O O O O O O Si O O O O O Si Si O Si Si O O O O Si O O O O Si Si O Si Si Si O O Si Si O Si O O O Si O O O Si O Si O O Si O O O Si O O Hf O O O Hf O Hf O O O O O O Hf O O Hf O O O O O Hf O Hf O Hf O Hf O Hf Hf O Hf Hf Hf O Hf O O Hf O O Hf O Hf O Hf O O O O O O O O Hf Hf O Hf O O O O Hf O Hf O O O O Ti O O O O O O O Ti O O Ti O O O O O Ti O Ce Ce Ce Ce", "tags": "101110010000011110111100011001100101111000100010100000101101001000011010121221211211122112111121122211222212222121212122112212211112111222211212111111111111111111111111", "positions_angstrom": [[6.588, 6.757, 10.789], [4.267, 9.809, 8.628], [3.932, 2.722, 17.56], [4.693, 0.322, 14.313], [1.624, 4.687, 11.757], [1.011, 0.326, 6.581], [6.202, 9.382, 6.708], [0.842, 1.246, 12.364], [4.406, 6.244, 7.05], [1.91, 1.123, 5.479], [3.037, 5.492, 7.44], [6.726, 3.792, 5.02], [10.164, 8.204, 6.468], [1.124, 6.641, 9.87], [3.019, 5.868, 13.639], [3.196, 1.583, 18.502], [8.33, 3.154, 11.468], [7.624, 4.59, 7.438], [1.062, 2.334, 11.181], [10.076, 0.311, 11.986], [9.228, 8.493, 16.102], [3.642, 3.472, 10.745], [8.337, 10.475, 7.698], [10.288, 6.881, 9.01], [7.386, 8.302, 8.747], [1.673, 3.932, 9.118], [7.941, 8.989, 11.327], [5.408, 3.419, 7.302], [9.9, 5.67, 8.004], [2.026, 3.542, 10.637], [5.545, 1.289, 15.422], [10.489, 1.35, 7.286], [3.357, 1.663, 6.006], [2.229, 7.449, 10.753], [8.288, 2.269, 6.367], [3.668, 8.411, 14.07], [2.273, 8.902, 10.064], [3.624, 6.632, 10.827], [7.689, 7.802, 10.255], [9.252, 4.658, 5.516], [2.946, 2.609, 7.287], [0.332, 9.541, 5.855], [0.518, 1.867, 13.856], [2.288, 4.052, 7.616], [7.985, 3.82, 6.048], [8.599, 2.178, 9.002], [7.552, 2.58, 10.175], [4.647, 9.438, 7.087], [2.774, 10.122, 9.158], [0.233, 6.815, 5.833], [1.908, 10.267, 7.805], [6.268, 4.406, 8.291], [8.918, 1.454, 7.605], [4.84, 5.424, 5.684], [2.408, 7.409, 13.729], [10.433, 8.205, 8.082], [4.477, 7.161, 17.73], [6.588, 3.943, 9.776], [7.622, 9.087, 7.362], [5.535, 3.208, 12.281], [4.16, 0.255, 6.234], [5.475, 5.844, 8.258], [2.048, 4.556, 13.356], [4.175, 7.852, 6.84], [10.364, 5.351, 6.472], [8.543, 8.26, 6.309], [1.026, 4.237, 6.614], [4.907, 9.334, 13.482], [2.07, 10.348, 16.145], [4.233, 2.712, 5.09], [6.428, 1.438, 10.236], [5.255, 3.833, 5.705], [8.745, 3.576, 14.06], [6.773, 1.283, 23.757], [6.456, 2.973, 19.637], [6.776, 4.783, 23.767], [1.522, 1.281, 23.757], [10.473, 1.12, 20.209], [2.817, 10.024, 23.388], [0.607, 2.892, 18.44], [8.654, 6.39, 19.672], [9.543, 3.031, 21.998], [6.769, 6.967, 19.044], [10.487, 4.918, 20.034], [0.034, 4.728, 16.569], [9.214, 8.283, 23.809], [6.821, 6.53, 21.805], [4.556, 6.406, 19.631], [7.084, 5.053, 12.844], [6.818, 10.033, 21.8], [1.424, 4.923, 18.348], [8.051, 4.3, 19.508], [4.818, 8.405, 20.16], [1.422, 6.836, 17.441], [6.822, 3.039, 21.803], [9.168, 1.705, 16.223], [10.305, 6.731, 16.184], [1.57, 6.527, 21.805], [2.82, 3.027, 23.391], [6.774, 8.284, 23.758], [1.287, 0.957, 17.855], [10.023, 10.4, 18.005], [8.069, 10.03, 23.383], [4.29, 10.026, 21.998], [0.156, 1.281, 22.283], [8.07, 3.029, 23.387], [6.731, 7.929, 16.275], [8.07, 6.53, 23.39], [2.818, 6.525, 23.392], [0.155, 8.28, 22.284], [3.963, 8.277, 23.815], [2.485, 1.361, 14.704], [3.968, 4.775, 23.817], [9.308, 6.536, 17.915], [5.404, 8.277, 22.287], [2.244, 9.737, 18.75], [4.292, 6.527, 22.004], [10.256, 3.105, 15.416], [1.521, 8.277, 23.76], [0.158, 4.78, 22.288], [5.406, 4.687, 20.193], [8.995, 10.17, 19.766], [9.214, 1.277, 23.808], [9.541, 10.031, 21.992], [1.701, 7.686, 12.294], [3.962, 1.272, 23.81], [1.572, 3.037, 21.804], [8.903, 6.618, 14.383], [6.278, 8.538, 13.751], [2.762, 5.761, 19.513], [4.036, 10.274, 19.615], [5.409, 4.779, 22.291], [9.463, 8.264, 20.177], [9.645, 2.996, 19.762], [4.13, 1.881, 16.091], [4.294, 3.03, 22.004], [1.568, 10.028, 21.801], [9.218, 4.778, 23.811], [5.404, 1.277, 22.285], [6.224, 2.602, 14.806], [8.506, 10.382, 16.558], [1.525, 4.78, 23.766], [8.066, 1.666, 19.51], [9.542, 6.53, 22.001], [2.955, 0.962, 10.002], [8.403, 10.298, 12.532], [2.285, 0.585, 12.784], [7.586, 9.607, 18.339], [1.429, 2.212, 16.177], [0.569, 4.744, 14.016], [7.237, 1.137, 12.785], [8.503, 9.792, 14.279], [5.465, 2.987, 17.934], [7.09, 2.954, 13.252], [3.007, 4.016, 17.458], [5.308, 1.266, 20.181], [7.8, 8.061, 14.808], [9.116, 6.948, 10.164], [4.754, 9.765, 11.956], [4.76, 9.682, 17.874], [2.832, 3.228, 13.8], [1.416, 7.552, 14.978], [6.193, 8.332, 17.945], [6.582, 0.39, 16.185], [9.145, 5.145, 12.673], [4.567, 1.342, 11.345], [5.186, 5.294, 11.482], [2.863, 8.45, 16.998]]}, "run_times": ["melt and quench of 2 cells with the learned potential PET-MAD, 64 runs (168 atoms): 2,435 to 5,540 s each on 4 vCPUs (AMD EPYC, Intel Xeon).", "r²SCAN relaxation, 128 runs (168 atoms): 388 to 6,854 s each on 16 vCPUs (AMD EPYC, Intel Xeon).", "HSE06 single point, 3 runs (168 atoms): 588 to 840 s each on 16 vCPUs (AMD EPYC)."]}